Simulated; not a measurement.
{"formula": "Rb2PbGeBr6", "space_group": "P2_1/c", "property": "Bader charges", "method": {"name": "r²SCAN+rVV10, with Bader's analysis of the density", "program": "our DFT code", "known_error": "In our tests on over 100 crystals, our DFT code's and VASP's mean charges of an element differed by 0.01 e in the median, and by about 0.3 e at most, in perchlorates, where our DFT code's match a calculation with all the electrons."}, "notes": ["A Bader charge is not an oxidation state: in a salt it's usually smaller, and in an alloy it also counts how the atoms share the space.", "Our own script averages the atoms' charges, and gives any maximum of the density on a bond between two like atoms of a non-metal or metalloid to those atoms.", "The values leave out spin–orbit coupling.", "The remaining notes are on the crystal's structure and ground state.", "Without spin–orbit coupling, the gap in r²SCAN+rVV10 of a compound of Pb, Bi or Po can be far wider than the real one, as it is in PbTe and Bi₂Te₃.", "With spin–orbit coupling a gap in r²SCAN+rVV10 is usually too narrow, so it needn't be nearer the real one than the gap without."], "structure": {"cell": {"a": 7.606, "b": 8.12, "c": 13.493, "beta": 124.11}, "sites": [["Rb", "4e", 0.2814, 0.0803, 0.7516], ["Pb", "2a", 0, 0, 0], ["Ge", "2d", 0.5, 0, 0.5], ["Br", "4e", 0.1686, 0.0138, 0.2597], ["Br", "4e", 0.2411, 0.6858, 0.0435], ["Br", "4e", 0.3652, 0.2053, 0.0445]], "relaxed_in": "r²SCAN+rVV10", "starting_structure": "a calculated one from the Alexandria database"}, "values": {"mean_charges_e": {"Rb": 0.86, "Pb": 1.18, "Ge": 1.03, "Br": -0.65}, "mean_basin_volumes_Å3": {"Rb": 29.0, "Pb": 24.8, "Ge": 17.4, "Br": 40.4}}, "ground_state": {"method": "r²SCAN+rVV10", "program": "our DFT code", "energy_above_hull_meV_per_atom": 27, "magnetic_order": "none"}, "run_times": {"this_property": ["Our DFT code, r²SCAN+rVV10 single point with Bader charges (20 atoms, 60 k-points): 29 s on 16 vCPUs (Intel Xeon)."]}}